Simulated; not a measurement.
{"formula": "W2SeS3", "space_group": "Pm", "property": "point defect", "of": {"defect": "N on S's site", "site": ["S", "1b", 0.3274, 0.5, 0.2443]}, "method": {"name": "HSE06 supercell at one k-point, with the atoms held where r²SCAN+rVV10 left them after a search in PBEsol, and corrected for its size", "program": "VASP 6.6.1, with our DFT code for the band gap and the permittivities, our DFT code for the step to the valence-band top, and pydefect 0.10.1 for the correction", "known_error": "Only two deep acceptors' levels were checked, which were 0.06 and 0.13 eV deeper than measured. Any check of this hybrid's levels against measurement, here or in the notes, used r²SCAN's step from the supercell's highest filled level to the valence-band top. None was repeated with the hybrid's own step, which is used here. That step is calculated in our DFT code, and is taken to be the same in VASP."}, "notes": ["Only the nearest neighbours are listed, so longer bonds may be left out.", "The remaining notes are on the crystal's structure and ground state.", "The gap in r²SCAN+rVV10 is typically 20 to 30% too narrow, by our tests.", "With spin–orbit coupling a gap in r²SCAN+rVV10 is usually too narrow, so it needn't be nearer the real one than the gap without."], "caution": "Some of these results are doubtful; see the notes after them.", "values": {"host_band_gap_eV": 1.54, "stable_charges": [0, -1], "transition_levels": [{"charges": "0/-1", "above_valence_band_eV": null, "below_conduction_band_eV": null}]}, "structure": {"cell": {"a": 5.544, "b": 3.204, "c": 7.343, "beta": 120.31}, "sites": [["W", "1a", 0, 0, 0], ["W", "1b", 0.4943, 0.5, 0.9994], ["Se", "1a", 0.8442, 0, 0.2696], ["S", "1a", 0.5032, 0, 0.758], ["S", "1b", -0.0016, 0.5, 0.7539], ["S", "1b", 0.3274, 0.5, 0.2443]], "relaxed_in": "r²SCAN+rVV10", "starting_structure": "a calculated one from the Open Quantum Materials Database"}, "ground_state": {"method": "r²SCAN+rVV10", "program": "our DFT code", "energy_above_hull_meV_per_atom": 3, "magnetic_order": "none"}, "notes_on_the_results": {"notes": ["Charges from +1 to −1 were calculated, in a supercell of 48 atoms whose images lie 9.7 Å apart. There, at one mean-value k-point, away from Γ, VASP relaxed eight defect structures with PBEsol, and then, with r²SCAN+rVV10, the best at each charge that the defect held. A relaxation stops, often at its first step in the second functional, once it is predicted to gain under 4 meV more in the first or 8 meV in the second, and that gain is counted. One that runs out of steps may have up to 50 meV left. The size correction (after Kumagai and Oba) uses a static permittivity of 5.7 to 13.7 by axis. Of three sites it is on the one that is lowest at a charge of −1, by 0.11 and 0.11 eV in PBEsol. Its other charges were started only there, and on another site its levels may differ.", "VASP then ran HSE06 on three of the defect's structures and on the perfect cell, with the atoms held. Those are the states that were stable in r²SCAN or might become so, and the hybrid hasn't tested any other charge. The valence-band top is the perfect cell's highest level, moved by HSE06's own step from its k-point to the true top, and the gap of 1.5 eV is HSE06's by our DFT code. These values leave out spin–orbit coupling, which narrows the ground state's gap by 0.13 eV. The step from the perfect cell's highest filled level to the valence-band top is 0.48 eV, by two HSE06 runs in our DFT code on r²SCAN+rVV10's structures: the perfect supercell at its one k-point, and the crystal's own cell on a k-mesh. Having only one k-point shifts that level, usually downwards through the exact exchange, and counting the step from it cancels that error.", "A carrier is widely spread in the hybrid. In so small a cell its exchange with itself and the size correction then make its level too deep, so that isn't settled. In our tests such acceptors came out 0.15 to 0.35 eV deeper than measured.", "As the Fermi level rises through the gap, the defect's charge goes from 0 to −1. (0/−1) isn't settled, and came out 0.26 eV above the valence-band top and 1.27 eV below the conduction-band bottom. No positive state was found to be stable in the gap.", "Counting from the valence-band top, the study from r²SCAN+rVV10's energies, in the same gap, has (0/−1) shallow, about 0.094 eV from the valence-band top by a hydrogen-like model.", "At a charge of −1, it has 3 W at 2.03 Å, where S had 3 W at 2.41 Å, and lies 0.5 Å off the site. At a charge of 0, with one unpaired electron, it has 3 W at 2.02 Å, where S had 3 W at 2.41 Å, and lies 0.6 Å off the site.", "At a charge of 0 a carrier has a wide orbital, which in so small a cell gains up to 0.15 eV too much by exchange with itself, so it may be bound that much less.", "The remaining notes are on the crystal's structure and ground state.", "The crystal's relaxation moved far from the starting structure."]}, "run_times": {"this_property": ["Our DFT code, r²SCAN single point, 2 runs (6 atoms): 7 s (72 k-points) and 13 s (320 k-points) on 4 vCPUs (AMD EPYC).", "Our DFT code, r²SCAN single point with band energies, 3 runs (6 atoms): from 6 s (180 k-points, bands at 4 k-points) to 18 s (72 k-points, bands at 165 k-points) on 4 vCPUs (AMD EPYC), summing to 33 s.", "Our DFT code, HSE06 single point with band energies (6 atoms, 144 k-points, bands at 3 k-points): 67 s on 16 vCPUs (AMD EPYC).", "Our DFT code, r²SCAN DFPT Γ-point phonons, permittivity and Born charges with their ground state (6 atoms, 140 k-points, further k-points of its own for the field's response): 30 s on 16 vCPUs (AMD EPYC).", "pydefect, finite-size charge corrections, 8 runs: 2 to 3 s each on 4 vCPUs, summing to 19 s.", "Our DFT code, HSE06 single point of the perfect supercell for the step to the valence-band top (48 atoms, 1 k-point): 14 s on 16 vCPUs (Intel Xeon).", "Our DFT code, HSE06 single point with band edges for the step to the valence-band top (6 atoms, 192 k-points): 16 s on 16 vCPUs (Intel Xeon).", "Its runs, timed or not, include those on the perfect crystal, and the semilocal search for the defect's structures."]}}